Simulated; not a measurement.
{"formula": "Ti2V2Ru", "space_group": "I4/mmm", "property": "optical response and colour of a metal", "method": {"name": "r²SCAN", "program": "dft", "known_error": "In our tests on 21 metals, its reflectance near 633 nm missed the measured one by 4 percentage points in the median, but by 19 to 28 in copper, TiN and AuAl₂, and in an earlier test by 38 in VN."}, "notes": ["The spectrum is that of independent particles, without local fields or spin–orbit coupling. The free electrons' damping isn't calculated, but taken as 0.1 eV. The transitions between bands are smeared by 0.1 eV, and their lifetimes, which would smooth peaks and dips, are left out.", "A reflectance is a flat surface's at normal incidence, and the colour is that of its mirror reflection in daylight. They and ε are means over polarisations. The film is free-standing and has that mean ε, and the sunlight is AM1.5G. The sphere is far smaller than the wavelength, and a value for a range is a mean over photon energy.", "These are the figures of the magnetic order that is given, and can change much with that order. The plasma energy and colour can be far off if the moments are false. Its magnetic order, with its orbitals, has less symmetry than the structure, and so adds to any difference between polarisations. Domains, or warmth, would average that part out.", "The lowest plasmon is taken as the first energy at which ε₁ rises through zero with an ε₂ under 2, or under 5 if that zero is sharp. The strongest peak of energy loss can lie far higher. Over 8 eV ε₁ often grazes zero, so the plasmon can be many eV wide, and another zero could have counted. Its energy hasn't been tested against measurement.", "The remaining notes are on the crystal's structure and ground state.", "r²SCAN can give a metal moments that are too large, or that the real one lacks, and can choose the wrong order.", "r²SCAN's large moments on V made several metals' volumes over 5% too large in our tests."], "caution": "The crystal's structure or ground state is in some doubt; see the notes after the results.", "values": {"unscreened_plasma_energy_of_free_electrons_eV": 3.62, "polarisation_of_plasmon_and_onset": "across c", "lowest_plasmon_eV": 9.94, "interband_onset_eV": null, "reflectance_percent": {"450 nm": 57, "550 nm": 57, "633 nm": 56, "650 nm": 56}, "permittivity_at_633_nm": {"ε1": 8.2, "ε2": 29}, "interband_ε2": {"0.5 eV": 79, "0.75 eV": 44, "1 eV": 34, "1.25 eV": 24, "1.5 eV": 23, "2 eV": 29, "3 eV": 20, "5 eV": 10}, "colour_CIELAB": {"L*": 80, "a*": 0, "b*": 0, "C*": 0}, "sunlight_absorbed_by_an_opaque_piece_percent": 42, "daylight_through_a_10_nm_film_percent": 15, "width_of_hyperbolic_range_eV": null, "absorption_of_a_small_sphere_in_water_um2_per_um3": {"400 to 700 nm": 9.7, "700 to 1350 nm": 4.5}, "mean_interband_ε2_from_800_to_2500_nm": 37}, "structure": {"cell": {"a": 3.081, "c": 15.605}, "sites": [["Ti", "4e", 0, 0, 0.4026], ["V", "4e", 0, 0, 0.2027], ["Ru", "2a", 0, 0, 0]], "relaxed_in": "r²SCAN", "starting_structure": "a calculated one from the Alexandria database"}, "ground_state": {"method": "r²SCAN", "program": "dft", "energy_above_hull_meV_per_atom": 0, "magnetic_order": "antiferromagnetic"}, "notes_on_the_results": {"notes": ["The free electrons' plasma energy is 3.62 eV (4.1 across c and 2.4 along c). The plasmon is given for light polarised across c, where the crystal conducts best. That polarisation's ε₁ first rises through zero at 1.04 eV, but with an ε₂ of 29 that is too damped to count as a plasmon. The lowest zero that is sharp, or has little loss, is the plasmon at 9.94 eV.", "Up to 8 eV, the mean ε₂ of the transitions between bands has a local peak of 30 at 1.9 eV. For light polarised across c, the ε₂ of the transitions between bands is already over 1 at 0.3 eV, the lowest energy that is looked at, so no onset is given. A clear window, in which it stays under 1 just above the plasmon, is looked for only where the plasmon lies under 5 eV.", "At 633 nm, depending on the polarisation, it reflects 59% across c and 52% along c, a contrast of 7 points.", "The absorption of a small sphere of it in water has no strong, clear peak between 0.5 and 5 eV, but rises to 38 μm² per μm³ by 5 eV. The sphere's plasmon needs ε₁ near −3.5 and a small ε₂.", "From 2.72 eV to 3.25 eV, ε₁ is negative for one polarisation and positive for another, and that is the widest of several such stretches. But to count as hyperbolic it has to be larger in size than ε₂ in both, and no such range is 0.05 eV wide. Within that stretch it comes nearest at 3.01 eV, where ε is 0.70 + 20i across c and −0.88 + 22i along c.", "The order of its spins splits polarisations that the structure makes alike, so its contrast between polarisations and any hyperbolic range may owe something to that order, and aren't given as values.", "The remaining notes are on the crystal's structure and ground state.", "In its magnetic order, a distortion strains the crystal by up to 0.8%, which is averaged out in the structure that is given."]}, "run_times": {"this_property": ["r²SCAN single point with independent-particle optics (10 atoms, 800 k-points, 164 bands, k·p interpolation between the k-points, spin-polarised): 2.6 min on 16 vCPUs (AMD EPYC)."]}}